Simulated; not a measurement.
{"formula": "CsKBr2F2", "space_group": "I4mm", "property": "band gap", "method": {"name": "HSE06, without phonons or spin–orbit coupling, but for the values that name the coupling", "program": "dft", "known_error": "In our tests on 150 semiconductors to which it gave 1 to 4 eV, HSE06 missed the measured gap by 0.3 eV on average, and was up to about 1 eV too narrow in ionic ones."}, "notes": ["In our tests on 16 gaps under 4 eV, HSE06 with the coupling was 0.2 eV narrower than measured on average, and it can be 1 eV narrower in an ionic crystal.", "Coordinates of k are in the reciprocal axes of the conventional cell."], "values": {"band_gap_eV": 3.51, "gap_type": "indirect", "valence_top_at": "zone-boundary point k = (0.5, 0, 0.5)", "conduction_bottom_at": "zone-boundary point k = (0, 0, 1)", "least_direct_gap_eV": 3.61, "least_direct_gap_at": "zone-boundary point k = (0, 0, 1)", "band_gap_with_spin_orbit_eV": 3.44}, "structure": {"cell": {"a": 4.025, "c": 19.864}, "sites": [["Cs", "2a", 0, 0, 0], ["K", "2a", 0, 0, 0.3446], ["Br", "2a", 0, 0, 0.6166], ["Br", "2a", 0, 0, 0.7365], ["F", "2a", 0, 0, 0.4711], ["F", "2a", 0, 0, 0.8513]], "relaxed_in": "r²SCAN+rVV10", "starting_structure": "a calculated one from the Open Quantum Materials Database"}, "ground_state": {"method": "r²SCAN+rVV10", "program": "dft", "energy_above_hull_meV_per_atom": 35, "band_gap_eV": 2.52, "magnetic_order": "none"}, "notes_on_the_results": {"notes": ["The gap with spin–orbit coupling is HSE06's, less the 0.07 eV that the coupling takes from the gap in r²SCAN on this structure.", "In r²SCAN the coupling makes the gap direct."]}, "run_times": {"this_property": ["HSE06 single point with band energies (6 atoms, 64 k-points, bands at 2 k-points): 12 s on 16 vCPUs (Intel Xeon).", "r²SCAN single point, 2 runs (6 atoms): 5 s (243 k-points) and 10 s (64 k-points) on 4 vCPUs.", "r²SCAN single point with band energies, 2 runs (6 atoms, 64 k-points): 13 s (bands at 19 k-points) and 14 s (bands at 56 k-points) on 4 vCPUs (Intel Xeon).", "r²SCAN+SOC single point with band energies (6 atoms, 64 k-points, with a search for the band edges over many further k-points): 20 s on 16 vCPUs (Intel Xeon).", "Together these used 11 vCPU-minutes.", "Of these, the runs added for a study of the band edges with spin–orbit coupling (methods run: r²SCAN, r²SCAN+SOC) used 8.1 vCPU-minutes.", "A calculation may also rest on runs that weren't added for it."]}}